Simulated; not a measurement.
{"formula": "RbPb", "space_group": "I4_1/acd", "property": "refractive index and optical absorption", "method": {"name": "r²SCAN by independent particles, moved to HSE06's gap, without excitons, local fields, phonons or spin–orbit coupling", "program": "dft", "known_error": "In our tests on 54 crystals with direct gaps over 1.2 eV, it missed the refractive index measured below the gap by 3% on average, while Abbe numbers were about a quarter too high, and absorption near the edge was often only half the measured."}, "notes": ["If p, d or f levels of Pb form a band edge, spin–orbit coupling mixes them, which can shrink the spread between polarisations."], "caution": "Some of these results are doubtful; see the notes after them.", "values": {"refractive_index_at_long_wavelengths": 3.47, "electronic_permittivity": 12.1, "refractive_index_at_589_nm": 3.8, "refractive_index_at_589_nm_by_polarisation": {"across c": 3.88, "along c": 3.65}, "birefringence_at_long_wavelengths": 0.041, "birefringence_at_589_nm": 0.226, "abbe_number": null, "onset_of_direct_absorption_at_1_per_μm_eV": 1.17, "onset_above_band_gap_eV": 0.35, "onset_of_direct_absorption_at_10_per_μm_eV": 1.4, "direct_absorption_at_589_nm_per_μm": 50, "efficiency_of_an_ideal_solar_cell_0.5_μm_thick_by_direct_absorption_percent": 21.0}, "structure": {"origin_choice": 2, "cell": {"a": 12.009, "c": 19.638}, "sites": [["Rb", "16e", 0.1363, 0, 0.25], ["Rb", "16f", 0.1215, 0.3715, 0.125], ["Pb", "32g", 0.062, 0.1365, 0.4313]], "relaxed_in": "r²SCAN", "starting_structure": "a measured one from the Crystallography Open Database"}, "ground_state": {"method": "r²SCAN", "program": "dft", "energy_above_hull_meV_per_atom": 0, "magnetic_order": "none"}, "notes_on_the_results": {"notes": ["Every transition is moved up by 0.13 eV, which makes the least direct gap 1.02 eV, as in HSE06. The band gap in HSE06 is 0.82 eV, and without phonons nothing is absorbed between the two.", "The transition across r²SCAN's least direct gap, at Γ, is allowed: its Kane energy 2|p|²/m is 1.22 eV, as a mean over polarisations (0.00 across c and 3.6 along c).", "Some polarisation reaches 1 per μm at 1.06 eV, and at 1.19 eV all of them do, a spread of 0.13 eV. By axis, it is first reached at 1.19 eV across c and 1.06 eV along c.", "Up to 8 eV, the mean ε₂, smoothed by 0.1 eV, has a peak of 20 at 2.2 eV.", "Light of 589 nm lies above the direct gap, so the index there is the real part of a complex one, which we haven't tested and which can change fast with the wavelength. The mean index doesn't rise from 656 nm to 486, where it is 4.22 and 2.48, so it has no Abbe number.", "Sunlight (AM1.5G) offers 53.3 mA/cm² above the band gap of 0.82 eV, of which a film 500 nm thick on a mirror, with no reflection at its front, absorbs 43.0 by direct transitions. With only the radiative loss of a perfect absorber with that gap, a film's efficiency would be 21.0%.", "Spin–orbit coupling, which is left out, narrows the least direct gap by 0.08 eV, and may move the onsets by as much.", "The onsets share the error of HSE06's gap. In our tests on 27 semiconductors to which it gave under 1 eV, HSE06 missed the measured gap by 0.2 eV on average.", "The remaining notes are on the crystal's structure and ground state.", "Spin–orbit coupling narrows the gap in r²SCAN little, if at all. In our tests on such compounds of Pb, Bi or Po, that gap was typically 20 to 30% narrower than HSE06's, which may itself be too wide."]}, "run_times": {"this_property": ["HSE06 single point with band energies (32 atoms, 4 k-points, bands at 5 k-points): 44 s on 32 vCPUs (AMD EPYC).", "r²SCAN single point with independent-particle optics (32 atoms, 3×3×3 k-mesh, 415 bands, k·p interpolation between the k-points): 82 s on 16 vCPUs (AMD EPYC).", "r²SCAN single point with independent-particle optics (32 atoms, 3×3×3 k-mesh, 1 k-point for the optics, 58 empty bands): 36 s on 16 vCPUs (AMD EPYC).", "Together these used 55 vCPU-minutes."]}}